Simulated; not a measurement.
{"formula": "Bi2Mg4O9", "space_group": "P-3c1", "property": "point defect", "of": {"defect": "Ni on Mg's site", "site": ["Mg", "4d", "1/3", "2/3", 0.0166]}, "method": {"name": "r²SCAN supercell at one k-point, searched from several starting structures in PBEsol, relaxed in VASP, given its energies by single points in our DFT code, corrected for its size, and set against HSE06's band edges", "program": "VASP 6.6.1 for the supercells' structures, with our DFT code for their energies, our DFT code for the band edges and the permittivity, and pydefect 0.10.1 for the correction", "known_error": "Twenty-nine levels of Ti to Cu, nearly all in tetrahedral semiconductors, were 0.2 eV from measured ones on average, but both in gaps of over 3.5 eV were 0.8 too high; formation energies were 0.5 eV off for Schottky and Frenkel pairs, nearly all in halides, and a like calculation of neutral oxygen vacancies was 0.8 eV off. All those tests but the oxygen vacancies' had VASP's energies for the supercells, and not our DFT code's. The cells weren't relaxed again in our DFT code, which would usually change the energies only slightly. A capture's relaxation and emission peak are more sensitive to that."}, "notes": ["Where Ni has a partly filled d or f shell, its levels are less sure, since r²SCAN misplaces such a shell.", "An electron that might trap itself beside it wasn't sought. Only the nearest neighbours are listed, so longer bonds may be left out. In such a compound of Bi, HSE06's gap may be too wide as well as too narrow, and the levels' depths err with it. The edges' error also passes into the formation energies of charged states, and of those with a shallow or localised carrier.", "The remaining notes are on the crystal's structure and ground state.", "The gap in r²SCAN is typically 20 to 30% too narrow, by our tests."], "caution": "Some of these results are doubtful; see the notes after them.", "structure": {"cell": {"a": 5.287, "c": 14.23}, "sites": [["Bi", "4c", 0, 0, 0.1406], ["Mg", "4d", "1/3", "2/3", 0.0166], ["Mg", "4d", "1/3", "2/3", 0.3124], ["O", "6f", 0.2966, 0, 0.25], ["O", "12g", 0.0298, 0.3704, 0.9163]], "relaxed_in": "r²SCAN", "starting_structure": "a calculated one from the Alexandria database"}, "values": {"host_band_gap_eV": 2.85, "stable_charges": [2, 1, 0], "transition_levels": [{"charges": "+2/+1", "above_valence_band_eV": 1.44, "below_conduction_band_eV": 1.41}, {"charges": "+1/0", "above_valence_band_eV": 1.8, "below_conduction_band_eV": 1.04}], "formation_energy_with_fermi_level_at_valence_band_top_eV": {"+2": -2.23, "+1": -0.79, "0": 1.01}, "formation_energy_with_fermi_level_in_mid_gap_eV": 0.62, "growth_for_these_energies": {"chemical_potentials_from_elements_at_0_K_eV": {"Ni": -3.17, "Mg": -5.83}, "in_equilibrium_with": ["solid MgO from the Materials Project", "solid Bi₄O₇ from the Materials Project", "solid Mg₆NiO₈ (structure by analogy)"]}, "unpaired_electrons": {"+2": 0, "+1": 1, "0": 2}, "capture_of_a_carrier": {"charge_before": 1, "captures": "hole", "zero_phonon_line_eV": 1.44, "relaxation_energy_eV": null, "mean_phonon_energy_meV": null, "huang_rhys_factor": null, "classical_barrier_to_nonradiative_capture_eV": null, "emission_peak_if_radiative_eV": null, "emission_width_at_300_K_eV": null}}, "ground_state": {"method": "r²SCAN", "program": "our DFT code", "energy_above_hull_meV_per_atom": 0, "magnetic_order": "none"}, "notes_on_the_results": {"notes": ["Charges from +2 to −4 were calculated, in a supercell of 120 atoms whose images lie 10.6 Å apart. There, at one mean-value k-point, away from Γ, VASP relaxed 35 defect structures with PBEsol, and then, with r²SCAN, the best at each charge that the defect held. A relaxation stops, often at its first step in the second functional, once it is predicted to gain under 4 meV more in the first or 8 meV in the second, and that gain is counted. One that runs out of steps may have up to 50 meV left. The size correction (after Kumagai and Oba) uses a static permittivity of 9.8 to 13.7 by axis. Of two sites it is on the one that is lowest at a charge of 0, by 0.28 eV in PBEsol. Its other charges were started only there, and on another site its levels may differ.", "Aligned by the mean electrostatic potential, HSE06's valence-band top lies 0.82 eV below r²SCAN's, and its conduction-band bottom 0.22 eV above r²SCAN's, whose gap is 1.81 eV with the supercell's settings. These values leave out spin–orbit coupling, which widens the ground state's gap by 0.04 eV. Unless it is said below, a deep level stays put while those edges move, so its depth changes by that edge's shift.", "The formation energies and levels are from single points in our DFT code with r²SCAN, at the same k-point, on the structures that VASP relaxed: the perfect cell's and the defect's at charges of +2, +1, 0 and −2. The elements' energies are our DFT code's too, as the chemical potentials are. The structures, the spins, the orbitals that decide which states count and the relaxation that follows a capture are VASP's. So are r²SCAN's own gap and band edges above, and the energy by which the perfect crystal traps a carrier, which therefore compares only roughly with the energies here.", "At a charge of 0, with two unpaired electrons and 82% of the atoms' spin on one Ni, it has 6 O at 2.05 to 2.08 Å, where Mg had 6 O at 2.06 to 2.13 Å. At a charge of +1, with one unpaired electron and 74% of the atoms' spin on one Ni, it has 6 O at 1.91 to 2.06 Å, where Mg had 6 O at 2.06 to 2.13 Å. At a charge of +2, it has 6 O at 1.91 Å, where Mg had 6 O at 2.06 to 2.13 Å.", "By these energies the crystal can't form from O₂ at 1000 K and 1 bar (−1.10 eV for O), so the growth that needs the least of that gas is taken, whether or not it is the best.", "At a charge of +1 the defect can capture a hole from the valence-band top, which frees 1.44 eV. The energy that the atoms then give to phonons is too sensitive to the small forces that were left on the initial structure, so it isn't given, and nor is what follows from it. Any error in HSE06's gap passes into these energies. Transitions within Ni's own d or f shells weren't calculated. The hole is taken from its band's edge, though by this method it first traps itself in this crystal, by 0.44 eV, which would lower the zero-phonon line by as much.", "These numbers aren't settled, and are only for information. With the Fermi level at the valence-band top, the formation energy came out at 9.16 eV at a charge of −2.", "With the Fermi level less than 1.11 eV above the valence-band top its energy is below zero, so it would form until it had pushed the Fermi level back."]}, "run_times": {"this_property": ["Our DFT code, HSE06 single point with band energies (30 atoms, 36 k-points, bands at 1 k-point): 78 s on 16 vCPUs (AMD EPYC).", "Our DFT code, r²SCAN single point with band energies (30 atoms, 72 k-points, bands at 4 k-points): 20 s on 4 vCPUs (AMD EPYC).", "Our DFT code, r²SCAN DFPT Γ-point phonons, permittivity and Born charges with their ground state (30 atoms, 50 k-points, further k-points of its own for the field's response): 2.0 min on 16 vCPUs (AMD EPYC).", "pydefect, finite-size charge corrections, 39 runs: 2 to 4 s each on 4 vCPUs, summing to 1.8 min.", "Our DFT code, r²SCAN single point, 5 runs (120 atoms, 1 k-point): from 34 s (charged cell) to 98 s (spin-polarised, charged cell) on 4 vCPUs (Intel Xeon), summing to 5.2 min.", "Its runs, timed or not, include those on the perfect crystal, and any on an element, but not those behind its hull of competing phases."]}}